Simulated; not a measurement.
{"formula": "Y2Ni2Sn", "space_group": "P4/mbm", "property": "Mössbauer parameters", "of": {"nucleus": "119Sn"}, "method": {"name": "r²SCAN", "program": "dft", "known_error": "In our tests its isomer shifts missed 27 measured ones by 0.12 mm/s on average, and its splittings were typically a quarter off, and too large for tin(II)."}, "notes": ["The parameters are for atoms at rest. Velocities are for the γ ray of 23.87 keV. The splitting has the sign of eQVzz, for the excited level's tabulated quadrupole moment Q of −132 mb (Stone, IAEA, INDC(NDS)-0833, 2021).", "The isomer shift is against CaSnO₃ or SnO₂, from the density at the nucleus by a straight line that is fitted to the measured shifts of 27 sites. How well it ranks similar crystals hasn't been tested.", "Spin–orbit coupling is left out, which can move the gradients at and beside Sn. In our tests it moved some heavy elements' by next to nothing, and Bi's in Bi₂Se₃ by over half."], "caution": "The crystal's structure or ground state is in some doubt; see the notes after the results.", "values": {"sites": {"Sn": {"isomer_shift_mm_per_s": 1.74, "quadrupole_splitting_mm_per_s": -0.8, "Vzz_1e21_V_per_m2": 9.66, "asymmetry": 0, "Vzz_axis": "along c"}}}, "structure": {"cell": {"a": 7.329, "c": 3.681}, "sites": [["Y", "4g", 0.1762, 0.6762, 0], ["Ni", "4h", 0.3818, 0.8818, 0.5], ["Sn", "2b", 0, 0, 0.5]], "relaxed_in": "r²SCAN", "starting_structure": "a calculated one from the Open Quantum Materials Database"}, "ground_state": {"method": "r²SCAN", "program": "dft", "energy_above_hull_meV_per_atom": 37, "magnetic_order": "none"}, "notes_on_the_results": {"notes": ["By Löwdin's projections, Sn's valence shell holds 1.37 s and 3.13 p electrons, of which the p orbital along the axis of Vzz holds 0.94 electrons, and the two across it 1.10 each on average. These counts move charge from anions to cations, so they compare only between sites with like neighbours, and to about 0.03 electron. In our tests an imbalance of under 0.2 electron followed the gradient poorly. In a few test crystals an s electron was worth about +3.6 mm/s of shift, and a p electron −0.4.", "The remaining notes are on the crystal's structure and ground state.", "Another structure of this formula, one from the Materials Project in space group Immm, lies 18 meV per atom below the crystal."]}, "run_times": {"this_property": ["r²SCAN single point with electric field gradients (10 atoms, 1,920 k-points): 29 s on 16 vCPUs (Intel Xeon).", "r²SCAN single point with electric field gradients (10 atoms, 864 k-points): 25 s on 4 vCPUs (AMD EPYC).", "r²SCAN single point (10 atoms, 448 k-points): 59 s on 4 vCPUs (Intel Xeon).", "Together these used 13 vCPU-minutes."]}}